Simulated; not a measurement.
{"material": "amorphous Hf₆₅Zr₃₅ oxide", "family": "amorphous high-κ oxides", "design": {"base": "Hf", "second": "Zr", "second_percent": 35, "third": null, "third_percent": 0, "fourth": null, "fourth_percent": 0, "nitrogen": 0}, "nominal_atomic_percent": {"Hf": 21.67, "O": 66.67, "Zr": 11.67}, "method": "The learned potential PET-MAD-S 1.6 cooled 6 melts of about 102 atoms (starting temperature 4300 to 4500 K) at 96 to 290 K/ps, with its pressure corrected to DFT's, to 45% of their starting temperature, and then to 300 K in a few ps. r²SCAN+rVV10 then relaxed each glass's atoms and volume at 0 K. Springs kept the hot anions from pairing. So fast a quench leaves more disorder than a real glass has, and the composition may really crystallise or unmix. VASP then calculated the cells in r²SCAN+rVV10 at one k-point, without spin. A cell counts as relaxed if no force is over 0.15 eV/Å. A learned potential proposes how the ions follow a strain or a field, and directions in which it slides are pinned. That can leave one cell's modulus a fifth too high. The moduli are Voigt's averages, an upper bound. Neighbours are counted within 1.32 times the cation's usual distance to its three nearest anions, and their means are over the cations. The mean bond length averages each kind of bond's median. The formation energy is from the elements' crystals and molecules, whose runs had their own cutoff and k-meshes, with no correction. The electrons' responses are plain r²SCAN's. The spectrum is of independent electrons on a finer mesh, with the empty bands raised by HSE06's shift. Tauc's line is fitted where α is 30,000 to 200,000 per cm, and no gap is given where it ends well below the cells' lowest transitions. The index is at 633 nm, from ε∞ in a finite field, with that spectrum's dispersion.", "check_against_measurements": {"summary": "Against measurements on dense films and bulk glasses of oxides and oxynitrides, this method's mean error, and its root-mean-square error in a change, were: density 1% low and 5% (45 cases); Young's modulus 18% low and 21% (29 cases); index 1% high and 3% (34 cases); dielectric constant κ 3% low and 37% (76 cases); Tauc gap 13% low and 23% (31 cases, and 1 with no value). Over amorphous materials of all sorts, they were 1% high and 2% for 50 bond lengths, and 1% high and 13% for 53 coordination numbers. No formation energy or thermal conductivity was compared.", "properties": {"density": {"bar": "met", "least_change_taken_as_resolved": "12%"}, "Young's modulus": {"bar": "missed, with an error in a change of 21% (23% among films), against a bar of 11% and 64% for predicting no change", "least_change_taken_as_resolved": "26%"}, "refractive index": {"bar": "missed, with an error in a change of 4.1% among films, against a bar of 3.5% and 19% for predicting no change", "least_change_taken_as_resolved": "7%"}, "dielectric constant κ": {"bar": "missed, with an error in a change of 37% (45% among films), against a bar of 15% and 90% for predicting no change", "least_change_taken_as_resolved": "57%"}, "Tauc gap": {"bar": "missed, with an error in a change of 23%, against a bar of 9% and 39% for predicting no change", "least_change_taken_as_resolved": "26%"}, "mean bond length": {"bar": "missed, with an error in a change of 2.7% among films, against a bar of 2% and 22% for predicting no change", "least_change_taken_as_resolved": "4%"}, "mean coordination number": {"bar": "missed, with an error in a change of 13% (15% among films), against a bar of 10% and 69% for predicting no change", "least_change_taken_as_resolved": "17%"}}}, "known_limit": "In the comparison with measurements, five of nine films with much La or Zr had a calculated κ of 1.6 to 1.8 times the measured one, though two of LaLuO₃ had a third too little. So a rise in κ that comes from adding either may not be real.", "density_g_per_cm3": {"mean": 7.969, "standard_error": 0.064, "cells": 6}, "youngs_modulus_gpa": {"mean": 140.529, "standard_error": 6.058, "cells": 6}, "refractive_index": {"mean": 2.12, "standard_error": 0.012, "cells": 4}, "static_dielectric_constant": {"mean": 20.549, "standard_error": 0.816, "cells": 4}, "tauc_gap_ev": {"mean": 5.273, "standard_error": 0.048, "cells": 4}, "mean_coordination": {"mean": 6.315, "standard_error": 0.024, "cells": 6}, "mean_bond_length_angstrom": {"mean": 2.11, "standard_error": 0.002, "cells": 6}, "formation_energy_ev_per_atom": {"mean": -3.691, "standard_error": 0.005, "cells": 6}, "reuss_lower_bound_on_youngs_modulus_gpa": 125.281, "neighbours": {"Hf": {"O": {"number": 6.25, "median_distance_angstrom": 2.1}}, "O": {"Hf": {"number": 2.032, "median_distance_angstrom": 2.1}, "Zr": {"number": 1.126, "median_distance_angstrom": 2.129}}, "Zr": {"O": {"number": 6.437, "median_distance_angstrom": 2.129}}}, "spectrum": {"note": "Near and below the gap it includes the defect states that so fast a quench leaves.", "photon_energy_ev": [4.3, 4.8, 5.3, 5.8, 6.3, 6.8, 7.3, 7.8, 8.3], "epsilon_2": [0.0, 0.001, 0.047, 0.434, 1.459, 2.949, 4.373, 5.326, 5.811]}, "notes_on_the_results": {"remarks": ["1 of the 6 melts showed Bragg peaks at first, and ended amorphous only when cooled again, faster.", "HSE06's highest filled and lowest empty levels at Γ, which may be a defect's, lie 5.29, 4.98, 5.06, 5.07 eV apart in the cells. It puts the six levels on each side of the gap 1.13 eV further apart, on average, than r²SCAN does.", "Tauc's line is fitted to the cells' mean r²SCAN spectrum of independent electrons, raised by that much, where α is 30,000 to 200,000 cm⁻¹. α first reaches 10,000 cm⁻¹ at 5.45 eV and 100,000 cm⁻¹ at 6.10 eV.", "The cells' own indices are 2.139, 2.126, 2.130, 2.084, and those cells' mean density is 7.988 g/cm³."]}, "run_times": ["melt and quench on the learned potential PET-MAD-S 1.6 (with VASP's single points, to correct its pressure), 4 runs (99 to 102 atoms): 3,514 to 11,478 s each on 4 vCPUs (AMD EPYC, Intel Xeon).", "r²SCAN+rVV10 relaxation in VASP, 6 runs (99 to 102 atoms): 287 to 1,282 s each on 16 vCPUs (AMD EPYC, Intel Xeon).", "r²SCAN response to a field in VASP, 4 runs (99 to 102 atoms): 1,493 to 4,545 s each on 16 vCPUs (AMD EPYC).", "r²SCAN+rVV10 force constants in VASP, 4 runs (99 to 102 atoms): 484 to 975 s each on 16 vCPUs (AMD EPYC).", "r²SCAN+rVV10 elastic constants in VASP, 6 runs (99 to 102 atoms): 847 to 1,384 s each on 16 vCPUs (AMD EPYC, Intel Xeon).", "HSE06 levels in VASP, 4 runs (99 to 102 atoms): 182 to 321 s each on 16 vCPUs (AMD EPYC, Intel Xeon).", "r²SCAN optical spectrum in VASP, 4 runs (99 to 102 atoms): 515 to 1,828 s each on 16 vCPUs (AMD EPYC, Intel Xeon).", "melt and quench on the learned potential PET-MAD-S 1.6, 2 runs (102 atoms): 6,699 to 7,429 s each on 4 vCPUs (AMD EPYC)."]}